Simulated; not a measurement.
{"material": "amorphous Ti₀.₉Sm₀.₁O₁.₁₉N₀.₅₁ on monolayer MoS₂", "family": "amorphous insulators on monolayer channels", "design": {"channel": "MoS2", "host": "Ti", "guest": "Sm", "share": 0.1, "nitrogen": 0.3}, "what": "one periodic stack of amorphous Ti₀.₉Sm₀.₁O₁.₁₉N₀.₅₁ and monolayer MoS₂, with two interfaces", "formula": "Mo12Sm4Ti37H8N22O51S24", "method": "A stack is periodic, with one perfect trigonal prismatic sheet of 12 formula units between the two faces of a film of the insulator. The film was melted and quenched alone by the learned potential PET-MAD, with every mass set to 25 u, and four hydrogens on each face, which extra anions balance (two H₂O in an oxide). Restraints kept it within 21 Å, the anions apart, and each hydrogen on an anion near its face. That potential, with D3's dispersion, laid the sheet on the film and set the stack's height. Then r²SCAN+rVV10 relaxed its atoms for up to about eight steps at Γ, and r²SCAN at one other k-point lined up the sheet and the film's middle by the potentials at their atoms. The insulator's edges are medians over 6 cells of the glass alone, which PET-MAD quenched and r²SCAN relaxed. They are from PBE0 with 1/ε∞ of exact exchange, in one snapshot of PET-MAD's zero-point and 300 K vibrations. The sheet is cut from the 2H crystal, as r²SCAN+rVV10 relaxes that. Its edges are the free sheet's in HSE06, each moved as spin–orbit coupling moves r²SCAN's. The code is our DFT code, but for the crystal, the spin–orbit shifts and the glass's ε∞, which are VASP's.", "check_against_measurements": {"summary": "This method failed its check, against 20 barriers for holes by photoemission on MoS₂ and WS₂ of one or more layers. A change of insulator was 1.31 eV off (root mean square), where 0.5 was allowed and predicting no change gives 1.28. The values were 1.0 eV off, and the worst, one each of TiO₂ and ZnO, 2.5 eV. Three changes of channel on silica were 0.95 eV off, against 0.57. Six conduction edges by internal photoemission were from 0.4 eV too low to 1.4 eV too high. These figures are from before hydrogen was tethered to the anions in the melt. The channel's gap, which the barrier for electrons subtracts, is unchecked, as are the density, the permittivity and the bonds.", "properties": {}}, "known_limit": "Where our DFT code holds a lanthanide's 4f shell in the core, it uses pslibrary's PAW files with an added f projector. That projector was set by agreement with VASP, so a repeat in VASP isn't wholly independent.", "caveats": ["The barriers rest on the dipoles of the film's faces, which the potential and the assumed amount of hydrogen set, and the standard errors leave that out. The potential feels no long-range field, and nothing keeps a film unpolarised. So a stack's barriers are for the film's middle, between faces whose own can differ by 2 eV. An insulator that is grown on a sheet may meet it quite differently, and its screening of the sheet's gap isn't included.", "A stack has a gap if r²SCAN gives it over 0.3 eV at its one k-point. The others are averaged in, and the mean is unsound if they are the majority.", "The learned potential treated Sm as Y. DFT has Sm with its 4f shell in the core, so the edges leave out any 4f levels.", "By our own rule, a cell is partly crystallised if its cations' strongest Bragg peak is over half a perfect crystal's. Glassy ones have 0.15 to 0.4 of it, and some lie between.", "The hybrid's gaps of these glasses can miss those of real films by about 2 eV either way. Silica's is 9.9 eV against a measured 8.9 (Afanas'ev and Stesmans, 2000).", "The quick quench leaves defects in some films, such as molecules of water, or silicon with under four anions."], "against_photoemission": "This very pair wasn't compared. In the check's TiO₂ on monolayer MoS₂, the barrier for holes is within 0.1 eV of one group's measured value. In the check's TiO₂ on multilayer MoS₂, the barrier for holes is 2.49 eV above one group's measured value. Those two groups' measurements conflict by about 2.5 eV, once the calculated change with thickness is allowed for. Nitrogen moves the valence edge, and this design may miss by another amount.", "this_stack": {"electron_barrier_ev": 0.424, "hole_barrier_ev": 0.731, "r2scan_gap_at_one_k_point_ev": 1.861}, "mean_of_all_stacks": {"electron_barrier_ev": 0.571, "hole_barrier_ev": 0.584, "percent_with_a_gap": 93.75}, "partly_crystallised": false, "strongest_bragg_peak_of_the_cations": 0.255, "closest_pair_across_without_hydrogen": {"atoms": "S–O", "angstrom": 2.81}, "hydrogens_on_no_anion": 0, "oxygens_with_two_or_more_hydrogens": 0, "quench_ps": 14.7, "structure_from_learned_potential": {"lattice_angstrom": [[11.0, 0.0, 0.0], [-5.5, 9.526, 0.0], [0.0, 0.0, 25.259]], "sites_fractional": [["Mo", 0.1519, 0.6622, 0.0535], ["S", 0.8192, 0.3288, 0.9925], ["S", 0.8186, 0.3285, 0.1151], ["Mo", 0.3186, 0.9953, 0.0534], ["S", 0.9851, 0.6622, 0.9922], ["S", 0.9858, 0.6626, 0.1152], ["Mo", 0.1514, 0.1617, 0.0535], ["S", 0.8186, 0.8285, 0.9924], ["S", 0.8192, 0.8297, 0.1154], ["Mo", 0.3182, 0.4957, 0.0537], ["S", 0.9852, 0.162, 0.992], ["S", 0.9853, 0.1621, 0.1152], ["Mo", 0.4851, 0.829, 0.0536], ["S", 0.1519, 0.4955, 0.9921], ["S", 0.1519, 0.496, 0.1151], ["Mo", 0.4838, 0.3276, 0.0536], ["S", 0.1518, 0.9953, 0.9921], ["S", 0.1524, 0.9959, 0.115], ["Mo", 0.6513, 0.6631, 0.0543], ["S", 0.3181, 0.3289, 0.9921], ["S", 0.3177, 0.3289, 0.1152], ["Mo", 0.8188, 0.9955, 0.0537], ["S", 0.4853, 0.6623, 0.9923], ["S", 0.4842, 0.6628, 0.1153], ["Mo", 0.6523, 0.1617, 0.0536], ["S", 0.3185, 0.8288, 0.9919], ["S", 0.3186, 0.8292, 0.115], ["Mo", 0.8187, 0.4955, 0.0538], ["S", 0.4859, 0.1622, 0.992], ["S", 0.4853, 0.1617, 0.115], ["Mo", 0.9855, 0.8287, 0.0538], ["S", 0.6505, 0.4964, 0.9934], ["S", 0.6502, 0.4947, 0.1147], ["Mo", 0.9855, 0.3285, 0.0537], ["S", 0.6524, 0.9954, 0.9921], ["S", 0.652, 0.9955, 0.1151], ["O", 0.285, 0.6969, 0.7513], ["Ti", 0.9515, 0.1896, 0.5578], ["Ti", 0.0866, 0.4689, 0.4669], ["O", 0.1023, 0.5596, 0.4054], ["Ti", 0.4472, 0.041, 0.4321], ["Ti", 0.292, 0.0584, 0.7776], ["O", 0.7668, 0.4775, 0.8943], ["Ti", 0.2586, 0.1709, 0.6686], ["O", 0.5442, 0.7334, 0.4209], ["O", 0.5204, 0.9569, 0.3889], ["Ti", 0.7156, 0.7371, 0.4007], ["O", 0.9362, 0.3136, 0.5139], ["O", 0.689, 0.6657, 0.6985], ["O", 0.894, 0.7403, 0.4225], ["O", 0.918, 0.7523, 0.6481], ["Sm", 0.3316, 0.7241, 0.3943], ["O", 0.8664, 0.8833, 0.5694], ["Ti", 0.1377, 0.4043, 0.6632], ["N", 0.751, 0.0641, 0.5678], ["Ti", 0.5439, 0.3741, 0.4756], ["Ti", 0.4782, 0.0914, 0.6512], ["O", 0.891, 0.4791, 0.4544], ["Ti", 0.7194, 0.5202, 0.3046], ["Ti", 0.3044, 0.0716, 0.5562], ["O", 0.6112, 0.0857, 0.4795], ["Sm", 0.74, 0.0514, 0.6633], ["O", 0.6546, 0.6452, 0.7981], ["N", 0.5889, 0.276, 0.418], ["O", 0.5885, 0.3382, 0.3094], ["O", 0.4115, 0.2326, 0.6042], ["Ti", 0.4521, 0.2582, 0.3616], ["O", 0.5153, 0.7204, 0.7333], ["N", 0.6787, 0.3394, 0.5185], ["N", 0.8188, 0.242, 0.7262], ["N", 0.3921, 0.4065, 0.5142], ["O", 0.3559, 0.0736, 0.3748], ["N", 0.1659, 0.368, 0.7297], ["N", 0.6665, 0.21, 0.6318], ["Ti", 0.6091, 0.5002, 0.7513], ["Ti", 0.999, 0.9177, 0.7009], ["O", 0.1634, 0.9028, 0.8178], ["O", 0.4394, 0.4537, 0.7254], ["O", 0.0862, 0.5769, 0.5268], ["O", 0.2907, 0.5974, 0.4717], ["Ti", 0.7025, 0.8728, 0.5552], ["O", 0.2544, 0.3302, 0.6317], ["O", 0.3992, 0.1525, 0.7054], ["O", 0.6855, 0.9546, 0.7733], ["N", 0.8025, 0.9322, 0.3808], ["O", 0.0661, 0.2418, 0.3383], ["O", 0.2957, 0.1939, 0.8159], ["O", 0.8382, 0.4866, 0.6077], ["Ti", 0.8199, 0.1513, 0.7885], ["Ti", 0.7329, 0.8034, 0.7553], ["Ti", 0.4749, 0.8799, 0.7517], ["O", 0.8755, 0.546, 0.3421], ["O", 0.9341, 0.5673, 0.8016], ["Ti", 0.3268, 0.5373, 0.7554], ["O", 0.1525, 0.9022, 0.5318], ["O", 0.1417, 0.3364, 0.4377], ["O", 0.7589, 0.9052, 0.4815], ["O", 0.6229, 0.3765, 0.7949], ["O", 0.1517, 0.785, 0.3707], ["Ti", 0.4105, 0.3953, 0.5874], ["O", 0.7276, 0.4612, 0.6982], ["Ti", 0.0359, 0.7532, 0.7817], ["Ti", 0.9751, 0.6348, 0.3974], ["O", 0.3272, 0.2948, 0.3139], ["Ti", 0.8869, 0.5146, 0.5345], ["N", 0.4931, 0.9536, 0.6861], ["Ti", 0.1669, 0.2471, 0.7865], ["Ti", 0.7815, 0.4135, 0.8302], ["N", 0.1489, 0.096, 0.7299], ["O", 0.6241, 0.5639, 0.4601], ["Ti", 0.063, 0.8213, 0.5982], ["Ti", 0.9622, 0.1232, 0.3909], ["O", 0.331, 0.8736, 0.4627], ["Ti", 0.6354, 0.1548, 0.5562], ["O", 0.9741, 0.2544, 0.6273], ["Ti", 0.8283, 0.3694, 0.6761], ["O", 0.8559, 0.9518, 0.6965], ["O", 0.3591, 0.158, 0.4894], ["N", 0.2873, 0.4412, 0.8182], ["N", 0.1627, 0.0043, 0.6288], ["O", 0.6726, 0.6338, 0.3414], ["Ti", 0.2427, 0.3684, 0.3645], ["Sm", 0.3096, 0.7638, 0.538], ["O", 0.0834, 0.0769, 0.4296], ["N", 0.9145, 0.8207, 0.7646], ["Sm", 0.9644, 0.9028, 0.4905], ["Ti", 0.1898, 0.6833, 0.6843], ["Ti", 0.7506, 0.5809, 0.6406], ["Ti", 0.7444, 0.2779, 0.4506], ["N", 0.4353, 0.0004, 0.7921], ["N", 0.0973, 0.1562, 0.5313], ["O", 0.3779, 0.3389, 0.4093], ["O", 0.9858, 0.1612, 0.8074], ["O", 0.6213, 0.8244, 0.6315], ["O", 0.3063, 0.5406, 0.3483], ["N", 0.8286, 0.1715, 0.4174], ["Ti", 0.5226, 0.6597, 0.6614], ["Ti", 0.6878, 0.9778, 0.4248], ["O", 0.9101, 0.6834, 0.538], ["Ti", 0.2157, 0.2321, 0.4761], ["N", 0.5745, 0.5468, 0.613], ["N", 0.786, 0.2442, 0.8443], ["N", 0.0394, 0.5098, 0.6787], ["O", 0.1238, 0.8017, 0.7164], ["N", 0.5055, 0.7287, 0.5365], ["O", 0.1853, 0.7576, 0.614], ["N", 0.7613, 0.5754, 0.2339], ["O", 0.3133, 0.5945, 0.6574], ["Ti", 0.4695, 0.6067, 0.4844], ["N", 0.4394, 0.0201, 0.5731], ["H", 0.7537, 0.5087, 0.2048], ["H", 0.3209, 0.2952, 0.2761], ["H", 0.8049, 0.6738, 0.219], ["H", 0.1759, 0.8822, 0.3677], ["H", 0.4344, 0.9892, 0.8324], ["H", 0.8073, 0.228, 0.8821], ["H", 0.3533, 0.4543, 0.8486], ["H", 0.7497, 0.5551, 0.8957]]}, "structure_after_r2scan": {"lattice_angstrom": [[11.0, 0.0, 0.0], [-5.5, 9.526, 0.0], [0.0, 0.0, 25.259]], "sites_fractional": [["Mo", 0.0922, 0.6815, 0.0405], ["S", 0.7592, 0.3475, 0.98], ["S", 0.7586, 0.3479, 0.1028], ["Mo", 0.2588, 0.0147, 0.0401], ["S", 0.9254, 0.6815, 0.979], ["S", 0.9259, 0.682, 0.1023], ["Mo", 0.0922, 0.1812, 0.0403], ["S", 0.7585, 0.8478, 0.9787], ["S", 0.759, 0.8484, 0.1022], ["Mo", 0.2587, 0.5147, 0.0405], ["S", 0.9254, 0.1817, 0.9787], ["S", 0.9257, 0.1807, 0.1024], ["Mo", 0.4253, 0.848, 0.0403], ["S", 0.0916, 0.5143, 0.9788], ["S", 0.0928, 0.5152, 0.1025], ["Mo", 0.4253, 0.3479, 0.0406], ["S", 0.0921, 0.0146, 0.9782], ["S", 0.0925, 0.0149, 0.1021], ["Mo", 0.5917, 0.6814, 0.0408], ["S", 0.259, 0.3481, 0.9786], ["S", 0.2585, 0.3478, 0.1022], ["Mo", 0.7586, 0.0148, 0.0404], ["S", 0.4254, 0.6811, 0.9785], ["S", 0.425, 0.6815, 0.1023], ["Mo", 0.5918, 0.1809, 0.0408], ["S", 0.2584, 0.8477, 0.9783], ["S", 0.259, 0.8484, 0.1021], ["Mo", 0.7586, 0.5149, 0.0407], ["S", 0.4261, 0.1818, 0.9785], ["S", 0.4247, 0.1808, 0.1023], ["Mo", 0.9258, 0.8484, 0.0404], ["S", 0.5914, 0.515, 0.9793], ["S", 0.5915, 0.5146, 0.1026], ["Mo", 0.9258, 0.348, 0.0411], ["S", 0.5921, 0.0151, 0.9785], ["S", 0.5918, 0.0141, 0.1023], ["O", 0.3056, 0.6945, 0.7575], ["Ti", 0.9656, 0.1889, 0.5625], ["Ti", 0.1046, 0.4618, 0.4689], ["O", 0.1174, 0.5474, 0.4067], ["Ti", 0.4685, 0.0337, 0.4366], ["Ti", 0.3128, 0.0546, 0.7836], ["O", 0.7479, 0.4916, 0.8901], ["Ti", 0.2745, 0.1698, 0.6744], ["O", 0.5666, 0.7278, 0.4234], ["O", 0.5438, 0.9526, 0.3932], ["Ti", 0.7303, 0.7199, 0.4013], ["O", 0.9454, 0.3066, 0.5167], ["O", 0.7101, 0.6628, 0.702], ["O", 0.9047, 0.7221, 0.4237], ["O", 0.9421, 0.7471, 0.654], ["Sm", 0.35, 0.7176, 0.3936], ["O", 0.877, 0.8671, 0.5754], ["Ti", 0.1577, 0.405, 0.6684], ["N", 0.7695, 0.0599, 0.5738], ["Ti", 0.5619, 0.3652, 0.4794], ["Ti", 0.4947, 0.0896, 0.6566], ["O", 0.9082, 0.4706, 0.4568], ["Ti", 0.7355, 0.508, 0.3048], ["Ti", 0.3254, 0.0703, 0.5608], ["O", 0.6301, 0.079, 0.4845], ["Sm", 0.758, 0.0457, 0.6709], ["O", 0.6712, 0.6337, 0.8011], ["N", 0.6092, 0.2691, 0.422], ["O", 0.6056, 0.33, 0.3124], ["O", 0.4276, 0.2298, 0.6095], ["Ti", 0.4707, 0.2478, 0.3668], ["O", 0.5353, 0.7179, 0.7389], ["N", 0.6955, 0.3343, 0.5225], ["N", 0.8401, 0.2443, 0.7325], ["N", 0.4103, 0.3992, 0.5176], ["O", 0.3742, 0.0638, 0.3798], ["N", 0.1879, 0.3664, 0.735], ["N", 0.682, 0.2056, 0.6371], ["Ti", 0.6288, 0.4951, 0.7527], ["Ti", 0.0216, 0.9101, 0.7074], ["O", 0.1858, 0.9006, 0.8254], ["O", 0.4606, 0.4559, 0.7254], ["O", 0.1041, 0.5669, 0.5297], ["O", 0.309, 0.5888, 0.4735], ["Ti", 0.7178, 0.8647, 0.5617], ["O", 0.2689, 0.3266, 0.6355], ["O", 0.4153, 0.1497, 0.7106], ["O", 0.7072, 0.9554, 0.7762], ["N", 0.8249, 0.9209, 0.3872], ["O", 0.0821, 0.2284, 0.3418], ["O", 0.314, 0.1902, 0.8209], ["O", 0.8575, 0.4798, 0.6109], ["Ti", 0.8375, 0.1535, 0.7947], ["Ti", 0.7542, 0.7999, 0.7598], ["Ti", 0.4937, 0.8769, 0.7574], ["O", 0.8934, 0.5334, 0.3413], ["O", 0.9513, 0.5627, 0.8084], ["Ti", 0.3503, 0.5346, 0.7608], ["O", 0.1734, 0.9005, 0.5375], ["O", 0.1582, 0.3286, 0.4402], ["O", 0.7734, 0.9045, 0.489], ["O", 0.6409, 0.3645, 0.7932], ["O", 0.1639, 0.7746, 0.3736], ["Ti", 0.4265, 0.392, 0.5914], ["O", 0.7525, 0.4617, 0.7009], ["Ti", 0.0548, 0.7503, 0.7906], ["Ti", 0.9876, 0.6198, 0.3982], ["O", 0.3456, 0.2803, 0.3161], ["Ti", 0.9048, 0.5062, 0.5381], ["N", 0.5044, 0.9464, 0.6916], ["Ti", 0.1845, 0.2427, 0.7914], ["Ti", 0.7907, 0.4131, 0.8352], ["N", 0.1654, 0.0918, 0.7356], ["O", 0.6395, 0.5542, 0.4614], ["Ti", 0.084, 0.8204, 0.6034], ["Ti", 0.9806, 0.1146, 0.395], ["O", 0.348, 0.8662, 0.4655], ["Ti", 0.6548, 0.1515, 0.5618], ["O", 0.9913, 0.2626, 0.6313], ["Ti", 0.8526, 0.3697, 0.6803], ["O", 0.8737, 0.9376, 0.7015], ["O", 0.3787, 0.1532, 0.4943], ["N", 0.317, 0.439, 0.823], ["N", 0.181, 0.0025, 0.6349], ["O", 0.6867, 0.6229, 0.3406], ["Ti", 0.2616, 0.3541, 0.3661], ["Sm", 0.329, 0.7575, 0.5432], ["O", 0.1065, 0.0723, 0.4333], ["N", 0.9327, 0.816, 0.7722], ["Sm", 0.9769, 0.8904, 0.493], ["Ti", 0.2096, 0.6843, 0.6914], ["Ti", 0.7729, 0.5796, 0.643], ["Ti", 0.7659, 0.2685, 0.4547], ["N", 0.4599, 0.0024, 0.7982], ["N", 0.1095, 0.1538, 0.5352], ["O", 0.392, 0.3256, 0.413], ["O", 0.0037, 0.1625, 0.813], ["O", 0.633, 0.8159, 0.6356], ["O", 0.3262, 0.5258, 0.3497], ["N", 0.845, 0.1611, 0.421], ["Ti", 0.5402, 0.6517, 0.6675], ["Ti", 0.7055, 0.9655, 0.4298], ["O", 0.9307, 0.6763, 0.5417], ["Ti", 0.2302, 0.2253, 0.4801], ["N", 0.5927, 0.5399, 0.6181], ["N", 0.803, 0.2481, 0.8506], ["N", 0.0595, 0.5107, 0.6852], ["O", 0.1436, 0.8023, 0.7246], ["N", 0.5255, 0.7166, 0.5398], ["O", 0.2026, 0.7552, 0.6207], ["N", 0.7703, 0.5541, 0.2324], ["O", 0.3308, 0.5915, 0.6621], ["Ti", 0.4867, 0.597, 0.4867], ["N", 0.4594, 0.019, 0.5786], ["H", 0.7424, 0.4856, 0.2019], ["H", 0.3749, 0.3143, 0.2807], ["H", 0.8291, 0.6536, 0.2188], ["H", 0.1867, 0.8717, 0.3716], ["H", 0.471, 0.004, 0.8385], ["H", 0.8358, 0.2358, 0.8872], ["H", 0.3844, 0.4431, 0.8517], ["H", 0.7016, 0.5437, 0.8802]]}, "definitions": "The barrier for holes is the channel's valence edge less the insulator's, and that for electrons is the insulator's conduction edge less the channel's. By our own rule, the glass's valence edge passes over one filled level for every 20 anions, which in oxides usually puts it 0.2 to 0.7 eV under the highest, and with nitrogen can put it further. Its conduction edge passes over up to as many empty levels that are spread over fewer than ten atoms.", "run_times": ["r²SCAN and HSE06 on the channel in our DFT code, 2 runs (3 to 12 atoms): 8 to 30 s each on 16 vCPUs (AMD EPYC, Intel Xeon).", "melt, quench and vibrations of the glass with PET-MAD, 6 runs (105 atoms): 2,198 to 2,518 s each on 4 vCPUs (AMD EPYC).", "r²SCAN relaxation of the glass in our DFT code, 6 runs (105 atoms): 183 to 1,029 s each on 16 vCPUs (AMD EPYC, Intel Xeon).", "levels of the glass in our DFT code, once with HSE06 and twice with dielectric-dependent PBE0, 6 runs (105 atoms): 328 to 604 s each on 16 vCPUs (AMD EPYC, Intel Xeon).", "melt and quench of the film with PET-MAD, 16 runs (122 atoms): 1,576 to 4,232 s each on 4 vCPUs (AMD EPYC).", "relaxation of the sheet on the film with PET-MAD and D3, 16 runs (158 atoms): 434 to 843 s each on 4 vCPUs (AMD EPYC).", "r²SCAN+rVV10 relaxation of the stack in our DFT code, 16 runs (158 atoms): 72 to 212 s each on 16 vCPUs (AMD EPYC, Intel Xeon)."]}